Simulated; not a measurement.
{"formula": "CdPaPuO6", "space_group": "P4_2nm", "property": "relaxed structure and formation energy", "method": {"name": "r²SCAN+U (U = 1 eV on Pu)", "program": "dft", "known_error": "On 18 oxides and halides of Np and Pu in our tests, each left out of the fit of its elements' energies, it missed measured formation enthalpies by 0.04 eV per atom on average, but, partly against estimated enthalpies, it put some halides 0.05 to 0.27 too low."}, "notes": ["A learned potential took the relaxation's first steps, and DFT finished it. No distortion of lower symmetry was looked for, except any that an order of spins or orbitals brings, so the crystal may be unstable against one.", "The values with spin–orbit coupling rest on a further run, with no atom moved and the spins started along c. All the others leave it out.", "The hull is built from a list of measured and predicted phases of these elements, in the same method. Most of those were relaxed by a learned potential and then loosely by DFT, which in a few left the potential's cell as it was.", "The energies of the metals with a U, and of O₂, F₂ and Cl₂, each have a shift that is fitted to measured formation enthalpies.", "The density takes Pu's mass number as 244.", "A label such as O1 counts that element's sites, in the structure's order.", "The formation energy is relative to hcp Cd, tetragonal Pa, Pu's fitted energy and O₂'s fitted energy.", "Our list of phases has no other structure of this formula, so none was compared.", "Few compounds of Pa have been made, so a missing competing phase is likelier than usual.", "The moments on plutonium are the spins alone, without the orbital moment, which opposes the spin and is usually as large or larger. The real moments on plutonium, and their order, may be quite different, or they may vanish.", "Protactinium and plutonium have no stable isotopes, so this crystal is radioactive.", "The formation energy isn't corrected for spin–orbit coupling.", "In our tests on NpO₂ and PuO₂, the gap in r²SCAN+U was 0.9 to 1.4 eV too narrow (against the measured gaps in McCleskey et al., J. Appl. Phys. 113, 013515, 2013).", "r²SCAN+U can choose the wrong magnetic order, or give one to a crystal that really has none."], "caution": "Some of these results are doubtful; see the notes after them.", "values": {"formation_energy_eV_per_atom": -2.98, "energy_above_hull_meV_per_atom": 86, "band_gap_eV": 1.71, "gap_is_direct": false, "least_direct_gap_eV": 1.8, "density_g_per_cm3": 8.48, "volume_Å3_per_atom": 14.87, "magnetic_order": "ferromagnetic", "kind_of_order_is_decided_in_this_method": true, "net_moment_μB_per_formula_unit": 3.0, "band_gap_with_spin_orbit_eV": 1.72, "dimensions_of_bonding": 3, "is_polar": true, "nearest_neighbours_Å": {"Pu–O": 2.13, "Pa–O": 2.16, "Cd–O": 2.29}, "neighbours": {"Cd": "6 O (2 at 2.29, 2 at 2.33 and 2 at 2.34 Å) [CdO₆ octahedron, angles 75 to 104°]", "Pa": "6 O (2 at 2.16 and 4 at 2.19 Å) [PaO₆ octahedron, angles 72 to 102°]", "Pu": "6 O (2 at 2.13, 2 at 2.15 and 2 at 2.16 Å) [PuO₆ octahedron, angles 74 to 102°]", "O1": "1 Pu at 2.15 Å, 1 Pa at 2.19 Å and 1 Cd at 2.29 Å", "O2": "1 Pu at 2.16 Å, 1 Pa at 2.16 Å and 1 Cd at 2.33 Å", "O3": "1 Pu at 2.13 Å, 1 Pa at 2.19 Å and 1 Cd at 2.34 Å"}, "shortest_distances_of_other_pairs_Å": {"Cd–Pa": 3.46, "Cd–Pu": 3.46, "Pa–Pu": 3.49}, "lowest_mixture_of_other_formulas": [{"formula": "CdPa2O6", "space_group": "Immm", "share_of_atoms": 0.5, "formation_energy_eV_per_atom": -3.429, "structure_is_by_analogy": true}, {"formula": "PuO2", "space_group": "Fm-3m", "share_of_atoms": 0.333, "formation_energy_eV_per_atom": -3.613, "structure_is_from": "the Materials Project"}, {"formula": "CdO", "space_group": "Fm-3m", "share_of_atoms": 0.111, "formation_energy_eV_per_atom": -1.331, "structure_is_from": "the Materials Project"}, {"formula": "O2", "share_of_atoms": 0.056}], "energy_above_that_mixture_meV_per_atom": 86}, "structure": {"cell": {"a": 5.069, "c": 10.418}, "sites": [["Cd", "2a", 0, 0, 0], ["Pa", "2a", 0, 0, 0.3323], ["Pu", "2a", 0, 0, 0.6677], ["O", "4c", 0.1804, 0.1804, 0.5023], ["O", "4c", 0.1988, 0.1988, 0.8232], ["O", "4c", 0.2032, 0.2032, 0.1752]], "relaxed_in": "r²SCAN+U (U = 1 eV on Pu)", "before_relaxation": {"source": "a calculated one from the Alexandria database", "space_group": "P4_2nm", "cell": {"a": 5.143, "c": 10.382}, "sites": [["Cd", "2a", 0, 0, 0], ["Pa", "2a", 0, 0, 0.3309], ["Pu", "2a", 0, 0, 0.6685], ["O", "4c", 0.1779, 0.1779, 0.5027], ["O", "4c", 0.1992, 0.1992, 0.8217], ["O", "4c", 0.2039, 0.2039, 0.1766]]}}, "notes_on_the_results": {"notes": ["Through its 6 O, Cd shares edges with 1 Pa and 1 Pu, and corners with 4 Pa and 4 Pu. Through its 6 O, Pa shares edges with 1 Cd and 1 Pu, and corners with 4 Cd and 4 Pu. Through its 6 O, Pu shares edges with 1 Cd and 1 Pa, and corners with 4 Cd and 4 Pa.", "Occupations of the f shells' natural orbitals, out of 1 for each spin, with U = 1 eV on Pu: Pu, majority 0.99 × 2, 0.98, 0.33, 0.31, 0.28, 0.01 and minority 0.22, 0.21, 0.17, 0.07 × 2, 0.06, 0.01. These 5f orbitals are found without spin–orbit coupling, which would mix them, so the real states are combinations of them.", "The electrons with a U may settle in several states, and this is the lowest that a search found in this cell.", "The band gap is indirect, from a point near k = (0.33, 0, 0) to Γ. Both edges of the gap belong to the majority spin. The least direct gap within one spin lies at a point near k = (0.25, 0, 0). Here k is in the reciprocal axes of the conventional cell."]}, "run_times": {"relaxation_and_ground_state": ["The learned potential PET-OMat, first guess at the structure, which DFT may not use (18 atoms): 7 s on 4 vCPUs (AMD EPYC).", "r²SCAN+U single point, 14 runs: from 20 s (18 atoms, 18 k-points, spin-polarised, light settings) to 5.1 min (18 atoms, 144 k-points, spin-polarised) on 4 vCPUs, summing to 24 min.", "r²SCAN+U single point, 5 runs (spin-polarised): from 44 s (36 atoms, 16 k-points, light settings) to 7.1 min (36 atoms, 72 k-points) on 16 vCPUs (Intel Xeon), summing to 12 min.", "r²SCAN+U search for the lowest filling of the orbitals, 2 runs (18 atoms, 8 k-points, spin-polarised, light settings): 12 to 40 s each on 4 vCPUs.", "r²SCAN+U relaxation (18 atoms, 75 k-points, spin-polarised, 8 steps): 2.2 min on 16 vCPUs (Intel Xeon).", "r²SCAN+U single point with band energies, 2 runs (18 atoms, 144 k-points, spin-polarised): 50 s (bands at 17 k-points) and 89 s (bands at 44 k-points) on 16 vCPUs (Intel Xeon).", "r²SCAN+U single point with band energies (18 atoms, 32 k-points, bands at 15 k-points, spin-polarised): 37 s on 4 vCPUs (AMD EPYC).", "r²SCAN+U+SOC single point with band energies (18 atoms, 32 k-points, bands at 15 k-points): 1.9 min on 16 vCPUs (Intel Xeon).", "Together these used 6.7 vCPU-hours."]}}